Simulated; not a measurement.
{"material": "amorphous Si₆₄N₃₆ at 2.362 g/cm³", "family": "covalent amorphous films", "design": {"base": "Si", "second": "N", "second_percent": 36, "third": null, "third_percent": 0, "fourth": null, "fourth_percent": 0, "packing": 88}, "nominal_atomic_percent": {"N": 36.0, "Si": 64.0}, "method": "One cell of this glass, which learned potentials quenched from the melt and DFT then relaxed. One cell's values scatter about the glass's. Springs hindered gas molecules from forming while it was hot, and where there is Si they also hinder any O from bonding to C or H. The density is an input. So fast a quench leaves far more dangling bonds than a real film has, and the composition may really crystallise or unmix. VASP then calculated the cells in r²SCAN+rVV10 at one k-point, without spin. A cell counts as relaxed if no force is over 0.15 eV/Å. A learned potential proposes how the ions follow a strain or a field, and directions in which it slides are pinned. That can leave one cell's modulus a fifth too high. The moduli are Voigt's averages, an upper bound. Neighbours are counted within 0.4 Å of the sum of their covalent radii but not across four-membered rings, and their means are over the atoms other than hydrogen. The mean bond length averages each kind of bond's median, and leaves out bonds to hydrogen. The formation energy is from the elements' crystals and molecules, whose runs had their own cutoff and k-meshes, with no correction. The electrons' responses are plain r²SCAN's. The spectrum is of independent electrons on a finer mesh, with the empty bands raised by HSE06's shift. The index is at 633 nm, from ε∞ in a finite field, with that spectrum's dispersion. A defect's absorption can pull a cell's index below √ε∞.", "check_against_measurements": {"summary": "Against measurements on deposited films, at their measured densities, this method's mean error, and its root-mean-square error in a change, were: Young's modulus 15% high and 31% (9 cases, and 4 with no value); index 31% high and 76% (10 cases, and 7 with no value); dielectric constant κ 4% low and 23% (13 cases, and 1 with no value). Over amorphous materials of all sorts, they were 1% high and 2% for 50 bond lengths, and 1% high and 13% for 53 coordination numbers. The index did no better than predicting no change. No formation energy or thermal conductivity was compared.", "properties": {"Young's modulus": {"bar": "missed, with an error in a change of 31%, against a bar of 22% and 143% for predicting no change", "least_change_taken_as_resolved": "37%"}, "dielectric constant κ": {"bar": "missed, with an error in a change of 23%, against a bar of 15% and 40% for predicting no change", "least_change_taken_as_resolved": "27%"}, "mean bond length": {"bar": "missed, with an error in a change of 2.7% among films, against a bar of 2% and 22% for predicting no change", "least_change_taken_as_resolved": "4%"}, "mean coordination number": {"bar": "missed, with an error in a change of 13% (15% among films), against a bar of 10% and 69% for predicting no change", "least_change_taken_as_resolved": "17%"}}, "failed": {"refractive index": "an error in a change of 76%, against a bar of 3.5% and 18% for predicting no change"}}, "atoms_in_the_cell": {"N": 36, "Si": 64}, "density_g_per_cm3": 2.362, "youngs_modulus_gpa": 150.185, "mean_coordination": 3.54, "mean_bond_length_angstrom": 2.021, "formation_energy_ev_per_atom": -0.496, "pressure_gpa": -7.085, "static_dielectric_constant": 11.281, "refractive_index": 3.189, "bulk_modulus_gpa": 79.584, "shear_modulus_gpa": 63.344, "electronic_dielectric_constant": 8.059, "hse06_gap_between_levels_at_gamma_ev": 0.796, "failures": [], "structure_from_the_learned_potential": {"cubic_cell_side_angstrom": 11.74, "positions_angstrom": {"N": [[4.584, 3.202, 5.564], [2.697, 5.297, 9.176], [6.163, 5.52, 4.517], [3.161, 11.091, 2.373], [7.42, 5.114, 1.95], [0.374, 3.528, 8.878], [6.067, 3.167, 8.201], [5.687, 7.243, 2.017], [2.916, 7.291, 7.179], [9.127, 5.455, 4.152], [1.617, 4.802, 2.46], [4.711, 1.992, 10.437], [0.945, 4.814, 11.434], [2.741, 0.354, 8.842], [4.543, 7.346, 9.518], [10.379, 4.754, 1.506], [2.638, 9.404, 9.205], [2.967, 7.237, 2.482], [1.536, 4.76, 6.596], [4.969, 5.47, 7.158], [1.383, 9.203, 1.412], [3.882, 10.19, 6.959], [1.81, 2.178, 10.643], [6.998, 6.002, 8.985], [8.746, 7.388, 2.12], [1.806, 7.446, 10.816], [4.867, 0.793, 7.18], [3.186, 2.854, 8.079], [3.666, 5.869, 0.158], [2.342, 11.238, 11.449], [0.282, 6.992, 1.381], [3.361, 5.671, 4.77], [6.944, 6.988, 11.449], [3.878, 8.845, 0.22], [4.526, 4.832, 2.486], [7.791, 4.875, 6.615]], "Si": [[0.493, 7.342, 4.749], [7.192, 7.852, 1.256], [0.594, 9.226, 6.109], [3.063, 5.609, 3.056], [7.826, 0.17, 9.978], [2.182, 6.266, 5.914], [3.149, 1.887, 9.521], [11.347, 10.826, 9.271], [9.144, 8.798, 3.216], [4.77, 4.958, 5.459], [11.023, 8.915, 7.971], [6.303, 7.383, 9.847], [2.047, 0.811, 5.412], [4.11, 7.359, 1.186], [10.086, 1.227, 1.832], [4.724, 2.532, 7.199], [3.57, 2.285, 4.346], [8.741, 5.692, 9.356], [10.778, 2.787, 7.921], [2.709, 9.016, 7.439], [7.72, 5.85, 5.177], [8.046, 8.309, 5.326], [6.981, 9.784, 8.912], [6.523, 11.519, 3.275], [1.578, 3.286, 3.354], [9.687, 7.876, 9.517], [10.175, 0.57, 4.485], [6.893, 10.501, 5.327], [6.477, 4.854, 7.792], [8.852, 11.541, 6.341], [9.078, 11.233, 0.334], [10.578, 5.568, 5.178], [0.466, 3.326, 10.647], [8.778, 9.298, 7.335], [0.699, 1.415, 2.129], [6.864, 5.202, 0.26], [4.611, 4.496, 0.749], [10.079, 3.261, 0.475], [1.646, 11.394, 3.375], [3.853, 6.311, 8.273], [3.278, 8.311, 10.361], [11.35, 10.248, 4.121], [2.784, 10.104, 0.962], [5.514, 10.84, 7.154], [9.472, 4.817, 7.256], [1.964, 10.907, 9.764], [2.27, 5.782, 10.827], [1.345, 7.824, 2.5], [4.312, 2.091, 0.511], [1.913, 4.094, 8.151], [9.649, 0.711, 8.515], [4.444, 0.657, 2.597], [7.685, 10.114, 1.846], [5.986, 5.692, 2.82], [6.351, 2.281, 9.738], [10.502, 9.51, 11.031], [9.037, 5.653, 2.402], [3.272, 0.072, 7.226], [0.531, 3.941, 5.326], [8.193, 3.768, 10.76], [0.626, 8.189, 0.164], [0.337, 5.298, 1.286], [2.151, 1.196, 0.298], [11.662, 1.79, 5.906]]}}, "structure_relaxed_by_dft": {"cubic_cell_side_angstrom": 11.74, "positions_angstrom": {"N": [[4.57, 3.198, 5.553], [2.684, 5.292, 9.171], [6.162, 5.526, 4.518], [3.182, 11.064, 2.399], [7.413, 5.117, 1.95], [0.374, 3.514, 8.879], [6.055, 3.166, 8.202], [5.683, 7.237, 2.006], [2.901, 7.279, 7.169], [9.122, 5.458, 4.151], [1.617, 4.815, 2.466], [4.707, 2.013, 10.437], [0.955, 4.8, 11.444], [2.758, 0.349, 8.847], [4.532, 7.352, 9.507], [10.38, 4.747, 1.507], [2.598, 9.395, 9.202], [2.963, 7.228, 2.475], [1.511, 4.753, 6.592], [4.963, 5.467, 7.155], [1.392, 9.194, 1.401], [3.865, 10.185, 6.969], [1.813, 2.166, 10.653], [6.988, 6.01, 8.984], [8.736, 7.385, 2.126], [1.791, 7.442, 10.817], [4.871, 0.777, 7.183], [3.183, 2.847, 8.067], [3.668, 5.867, 0.147], [2.365, 11.24, 11.457], [0.28, 6.988, 1.378], [3.364, 5.671, 4.777], [6.935, 7.002, 11.455], [3.866, 8.838, 0.213], [4.518, 4.831, 2.486], [7.784, 4.879, 6.61]], "Si": [[0.483, 7.328, 4.743], [7.181, 7.879, 1.26], [0.6, 9.234, 6.071], [3.068, 5.608, 3.067], [7.833, 0.165, 10.007], [2.173, 6.252, 5.907], [3.151, 1.888, 9.519], [11.36, 10.877, 9.307], [9.145, 8.801, 3.207], [4.774, 4.953, 5.455], [11.045, 9.012, 7.946], [6.296, 7.389, 9.855], [2.045, 0.81, 5.415], [4.108, 7.352, 1.18], [10.117, 1.204, 1.867], [4.717, 2.517, 7.184], [3.578, 2.277, 4.315], [8.733, 5.705, 9.332], [10.787, 2.771, 7.92], [2.698, 9.003, 7.437], [7.713, 5.872, 5.183], [8.027, 8.315, 5.328], [6.961, 9.791, 8.917], [6.669, 0.009, 3.283], [1.585, 3.293, 3.36], [9.782, 7.88, 9.468], [10.183, 0.549, 4.462], [6.824, 10.466, 5.258], [6.469, 4.851, 7.79], [8.839, 11.5, 6.366], [9.061, 11.194, 0.378], [10.569, 5.563, 5.171], [0.476, 3.311, 10.65], [8.737, 9.274, 7.356], [0.724, 1.415, 2.13], [6.849, 5.222, 0.262], [4.599, 4.496, 0.754], [10.068, 3.252, 0.5], [1.665, 11.389, 3.37], [3.843, 6.304, 8.272], [3.263, 8.306, 10.357], [11.353, 10.232, 4.084], [2.799, 10.099, 0.969], [5.516, 10.819, 7.123], [9.466, 4.811, 7.253], [1.958, 10.916, 9.773], [2.267, 5.781, 10.827], [1.344, 7.818, 2.502], [4.356, 2.099, 0.51], [1.908, 4.083, 8.141], [9.66, 0.711, 8.544], [4.506, 0.602, 2.607], [7.644, 10.143, 1.898], [5.979, 5.692, 2.816], [6.348, 2.289, 9.737], [10.492, 9.525, 11.037], [9.026, 5.645, 2.4], [3.263, 0.073, 7.224], [0.514, 3.921, 5.32], [8.211, 3.815, 10.766], [0.612, 8.187, 0.159], [0.343, 5.293, 1.294], [2.188, 1.192, 0.315], [11.669, 1.774, 5.918]]}}, "run_times": ["melt and quenches on learned NEPs in LAMMPS, and an anneal on PET-MAD-S 1.6, 6 runs (100 atoms): 4,625 to 4,696 s each on 4 vCPUs (AMD EPYC).", "r²SCAN+rVV10 relaxation in VASP, 6 runs (100 atoms): 358 to 755 s each on 16 vCPUs (AMD EPYC, Intel Xeon).", "r²SCAN response to a field in VASP, with no result: 69 s on 16 vCPUs (AMD EPYC).", "r²SCAN+rVV10 elastic constants in VASP, 6 runs (100 atoms): 1,172 to 1,982 s each on 16 vCPUs (AMD EPYC, Intel Xeon).", "HSE06 levels in VASP, 4 runs (100 atoms): 74 to 850 s each on 16 vCPUs (AMD EPYC).", "r²SCAN optical spectrum in VASP, 4 runs (100 atoms): 450 to 823 s each on 16 vCPUs (AMD EPYC).", "r²SCAN response to a field in VASP, 3 runs (100 atoms): 1,737 to 2,135 s each on 16 vCPUs (AMD EPYC).", "r²SCAN response to a field in VASP (again, by damped steps, as the Born charges had missed their sum rule), 2 runs (100 atoms): 2,295 to 3,879 s each on 16 vCPUs (AMD EPYC, Intel Xeon).", "r²SCAN+rVV10 force constants in VASP, 2 runs (100 atoms): 673 to 826 s each on 16 vCPUs (AMD EPYC).", "r²SCAN+rVV10 force constants in VASP, with no result: 358 s on 16 vCPUs (Intel Xeon)."]}